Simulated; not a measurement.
{"formula": "Ag2HgSiSeS3", "space_group": "Cm", "property": "electric field gradients and quadrupole couplings", "method": {"name": "r²SCAN", "program": "dft", "known_error": "These runs use's own PAW data, which differ from the ground state's."}, "notes": ["The gradients are for atoms at rest. Vzz is the tensor's principal value of largest size. A coupling is the size of eQVzz/h, for the isotope's tabulated quadrupole moment Q (Stone, IAEA, INDC(NDS)-0833, 2021). A site's number counts its element's sites in the structure's order.", "Spin–orbit coupling is left out, which can move the gradients at and beside Hg. In our tests it moved some heavy elements' by next to nothing, and Bi's in Bi₂Se₃ by over half.", "We haven't compared a gradient at Hg with measurement, so the known error doesn't cover it.", "The remaining notes are on the crystal's structure and ground state.", "r²SCAN puts Cu's and Ag's filled d levels too high, so such a compound's gap is typically 0.6 to 1.1 eV too narrow, and can close."], "caution": "Some of these results are doubtful; see the notes after them.", "structure": {"cell": {"a": 8.042, "b": 7.894, "c": 7.048, "beta": 124.17}, "sites": [["Ag", "4b", 0, 0.2235, 0], ["Hg", "2a", 0.4658, 0, 0.4936], ["Si", "2a", 0.9671, 0, 0.4786], ["Se", "2a", 0.3106, 0, 0.7364], ["S", "2a", 0.8572, 0, 0.6923], ["S", "4b", 0.3718, 0.2835, 0.2588]], "relaxed_in": "r²SCAN", "starting_structure": "a calculated one from the Open Quantum Materials Database"}, "values": {"sites": {"Ag": {"Vzz_1e21_V_per_m2": -5.76, "asymmetry": 0.86}, "Hg": {"Vzz_1e21_V_per_m2": 21.0, "asymmetry": 0.42, "Vzz_axis": "at 75° to its shortest bond (to Se)", "isotope": "201Hg", "quadrupole_coupling_size_MHz": 197, "highest_NQR_line_MHz": 101}, "Si": {"Vzz_1e21_V_per_m2": 0.86, "asymmetry": 0.29}, "Se": {"Vzz_1e21_V_per_m2": -25.5, "asymmetry": 0.72}, "S1": {"Vzz_1e21_V_per_m2": 10.0, "asymmetry": 0.97, "isotope": "33S", "quadrupole_coupling_size_MHz": 16.8, "highest_NQR_line_MHz": 9.65}, "S2": {"Vzz_1e21_V_per_m2": 9.46, "asymmetry": 0.7, "isotope": "33S", "quadrupole_coupling_size_MHz": 15.9, "highest_NQR_line_MHz": 8.56}}}, "ground_state": {"method": "r²SCAN", "program": "dft", "energy_above_hull_meV_per_atom": 29, "magnetic_order": "none"}, "notes_on_the_results": {"notes": ["Where the asymmetry is near 1, Vzz's sign and axis say little."]}, "run_times": {"this_property": ["r²SCAN single point with electric field gradients (8 atoms, 200 k-points): 46 s on 4 vCPUs (Intel Xeon)."]}}